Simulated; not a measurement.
{"formula": "La3Co2Zn2", "space_group": "C2/m", "property": "magnetic ground state among collinear orders", "method": {"name": "r²SCAN", "program": "dft", "known_error": "On metals of V to Ni other than oxides and halides in our tests, it told rightly whether a magnet has a net moment or is an antiferromagnet in 82 of 96, made strong magnets' net moments 14% too large on average, and gave moments to 13 of 22 that have no magnetic order. Its competing phases and elements may have used any of our builds. Put on one zero, their energies agreed within 0.13 meV per atom in nine of ten, but about one magnetic run in fifty ended in another state."}, "notes": ["The moments are spins alone, and a site's is that within a sphere whose radius is about 0.4 of its atom's shortest bond.", "A label such as La2 counts that element's sites, in the structure's order.", "r²SCAN puts the magnetic metals Cr, Fe and Co too low in energy beside many of their compounds, so one that has been made can seem unstable, most of all where that element is among its competing phases.", "Plain r²SCAN's moments in the antiferromagnetic metals that we tested were about right where the measured ones are large, but 1 to 2 μB too high where those are about 2 μB or less. Plain r²SCAN also gives moments, small or large, to many metals that have no magnetic order."], "caution": "Some of these results are doubtful; see the notes after them.", "structure": {"cell": {"a": 11.281, "b": 3.952, "c": 8.273, "beta": 114.05}, "sites": [["La", "2a", 0, 0, 0], ["La", "4i", 0.1866, 0, 0.6622], ["Co", "4i", 0.2988, 0, 0.0515], ["Zn", "4i", 0.4778, 0, 0.6759]], "relaxed_in": "r²SCAN", "starting_structure": "a calculated one from the Alexandria database"}, "values": {"magnetic_order": "antiferromagnetic", "kind_of_order_is_decided_in_this_method": true, "net_moment_μB_per_formula_unit": 0.0, "site_moments_μB": {"La2": [0.1, -0.1], "Co": [1.51, -1.51], "Zn": [0.04, -0.04]}, "list_of_orders": [{"order": "the ground state's order (spins opposed in none of the Co–Co pairs at 2.26 Å, all at 5.02 Å and all at 6.92 Å)", "energy_meV_per_magnetic_atom": -38}, {"order": "spins opposed in none of the Co–Co pairs at 2.26 Å, all at 5.02 Å and none at 6.92 Å", "energy_meV_per_magnetic_atom": -23}, {"order": "spins opposed in none of the Co–Co pairs at 2.26 Å, none at 5.02 Å and all at 6.92 Å", "energy_meV_per_magnetic_atom": -16.6}, {"order": "parallel spins", "energy_meV_per_magnetic_atom": 0}, {"order": "spins opposed in all of the Co–Co pairs at 2.26 Å, none at 5.02 Å and all at 6.92 Å (0.4 μB on Co)", "energy_meV_per_magnetic_atom": 159}]}, "ground_state": {"method": "r²SCAN", "program": "dft", "energy_above_hull_meV_per_atom": 45}, "notes_on_the_results": {"notes": ["By their coarse meshes of k-points, the list's energies can be several meV off.", "Spins are parallel out to 3.95 Å, and opposed in all of the Co–Co pairs at 4.95 Å and in all at 5.98 Å. The spins form alternating (1 0 −1) layers, 3.9 Å apart.", "This is the lowest state found from 13 collinear starts. The list's distances and energies, per Co, are from rougher runs with fewer k-points, on the structure relaxed from parallel spins. With the two compared states relaxed and with the full k-points, this state lies 42 meV per Co below parallel spins. The list leaves out further states, from +134 up."]}}